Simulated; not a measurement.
{"formula": "SrAl2GeO6", "space_group": "C2/c", "property": "relaxed structure and formation energy", "method": {"name": "r²SCAN", "program": "dft", "known_error": "On oxides and halides in our tests, it missed measured formation enthalpies by 0.07 eV per atom and volumes by 1% on average. Its competing phases and elements may have used any of our builds. Put on one zero, their energies agreed within 0.13 meV per atom in nine of ten, but about one magnetic run in fifty ended in another state."}, "notes": ["A learned potential took the relaxation's first steps, and DFT finished it. No distortion of lower symmetry was looked for, except any that an order of spins or orbitals brings, so the crystal may be unstable against one.", "The hull is built from a list of measured and predicted phases of these elements, in the same method. Most of those were relaxed by a learned potential and then loosely by DFT, which in a few left the potential's cell as it was.", "A label such as O1 counts that element's sites, in the structure's order.", "The formation energy is relative to fcc Sr (ferromagnetic in r²SCAN, unlike the real metal; the moments lower that metal by about 8 meV per Sr atom), fcc Al, diamond Ge and O₂ molecules.", "Our list of phases has no other structure of this formula, so none was compared.", "The gap in r²SCAN is typically 20 to 30% too narrow, by our tests."], "values": {"formation_energy_eV_per_atom": -2.864, "energy_above_hull_meV_per_atom": 60, "cohesive_energy_eV_per_atom": 5.85, "band_gap_eV": 4.49, "gap_is_direct": false, "least_direct_gap_eV": 4.84, "density_g_per_cm3": 3.71, "volume_Å3_per_atom": 13.88, "magnetic_order": "none", "dimensions_of_bonding": 3, "is_polar": false, "nearest_neighbours_Å": {"Ge–O": 1.73, "Al–O": 1.75, "Sr–O": 2.49}, "neighbours": {"Sr": "8 O at 2.49 to 2.88 Å", "Al": "4 O (2 at 1.75, 1 at 1.76 and 1 at 1.77 Å) [AlO₄ tetrahedron, angles 100 to 118°]", "Ge": "4 O (2 at 1.73 and 2 at 1.76 Å) [GeO₄ tetrahedron, angles 101 to 129°]", "O1": "1 Ge at 1.73 Å, 1 Al at 1.75 Å (Ge–O–Al 122°) and 1 Sr at 2.88 Å", "O2": "1 Ge at 1.76 Å, 1 Al at 1.77 Å (Ge–O–Al 136°) and 1 Sr at 2.49 Å", "O3": "2 Al at 1.75 and 1.76 Å (140° apart) and 2 Sr at 2.64 and 2.83 Å"}, "shortest_distances_of_other_pairs_Å": {"Al–Ge": 3.05, "Sr–Ge": 3.26, "Al–Al": 3.31, "Sr–Al": 3.35}, "lowest_mixture_of_other_formulas": [{"formula": "Sr3Al2Ge4O14", "space_group": "P3", "share_of_atoms": 0.511, "formation_energy_eV_per_atom": -2.623, "structure_is_from": "our own calculations"}, {"formula": "SrAl12O19", "space_group": "P6_3/mmc", "share_of_atoms": 0.356, "formation_energy_eV_per_atom": -3.321, "structure_is_from": "the Materials Project"}, {"formula": "Sr2Al2GeO7", "space_group": "P2_1", "share_of_atoms": 0.133, "formation_energy_eV_per_atom": -3.017, "structure_is_by_analogy": true}], "energy_above_that_mixture_meV_per_atom": 60}, "structure": {"cell": {"a": 9.625, "b": 10.931, "c": 5.618, "beta": 110.07}, "sites": [["Sr", "4e", 0, 0.1542, 0.25], ["Al", "8f", 0.2362, 0.08, 0.8419], ["Ge", "4e", 0, 0.6947, 0.25], ["O", "8f", 0.0779, 0.3739, 0.0439], ["O", "8f", 0.1354, 0.2117, 0.698], ["O", "8f", 0.179, 0.0229, 0.0849]], "relaxed_in": "r²SCAN", "before_relaxation": {"source": "a calculated one from the Alexandria database", "space_group": "C2/c", "cell": {"a": 9.866, "b": 11.098, "c": 5.669, "beta": 110.71}, "sites": [["Sr", "4e", 0, 0.1495, 0.25], ["Al", "8f", 0.2356, 0.0804, 0.8449], ["Ge", "4e", 0, 0.6973, 0.25], ["O", "8f", 0.0812, 0.3722, 0.0437], ["O", "8f", 0.132, 0.2091, 0.6947], ["O", "8f", 0.1797, 0.0228, 0.0873]]}}, "notes_on_the_results": {"notes": ["Through its 8 O, Sr shares edges with 2 Sr, 4 Al and 2 Ge, and corners with 4 Al. Through its 4 O, Al shares edges with 2 Sr, and corners with 2 Sr, 2 Al (Al–O–Al 140°) and 2 Ge. Through its 4 O, Ge shares edges with 2 Sr, and corners with 4 Al.", "No moments survive from a start with parallel spins.", "The band gap is indirect, from the zone-boundary point k = (0, 1, 0) to Γ. The least direct gap lies at Γ. Here k is in the reciprocal axes of the conventional cell."]}, "run_times": {"relaxation_and_ground_state": ["The learned potential PET-MAD, first guess at the structure, which DFT may not use (20 atoms): 13 s on 4 vCPUs (AMD EPYC).", "r²SCAN single point (20 atoms, 36 k-points, spin-polarised): 16 s on 4 vCPUs (AMD EPYC).", "r²SCAN single point (20 atoms, 144 k-points): 15 s on 16 vCPUs (AMD EPYC).", "r²SCAN relaxation (20 atoms, 36 k-points, 6 steps): 8 s on 16 vCPUs (AMD EPYC).", "r²SCAN single point with band energies (20 atoms, 36 k-points, bands at 91 k-points): 12 s on 16 vCPUs (AMD EPYC).", "r²SCAN single point with band energies, 2 runs (20 atoms, 36 k-points): 20 s (bands at 19 k-points) and 20 s (bands at 15 k-points) on 4 vCPUs (AMD EPYC).", "Together these used 14 vCPU-minutes."]}}